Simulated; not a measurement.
{"material": "amorphous Ti₀.₈Al₀.₂O₁.₃₈N₀.₃₅ on GaN", "family": "amorphous insulators on GaN and silicon carbide", "design": {"channel": "GaN", "host": "Ti", "guest": "Al", "share": 0.2, "nitrogen": 0.2}, "what": "band alignment of amorphous Ti₀.₈Al₀.₂O₁.₃₈N₀.₃₅ on GaN(0001)", "method": "The line-up is the mean of 10 stacks in r²SCAN, and the insulator's edges are the median of 6 vibrating cells in dielectric-dependent PBE0. All were quenched with the learned potential PET-MAD. The channel's edges are HSE06's, with spin–orbit coupling. The code is our DFT code, but for the channel's lattice and spin–orbit shift and the permittivity, which are VASP's. The interfaces are abrupt, with no interlayer. A stack has a gap if r²SCAN gives it over 0.3 eV at its one k-point. The others are averaged in, and the barriers are unsound if they are the majority. The optical permittivity is from r²SCAN in VASP.", "check_against_measurements": {"summary": "Barriers for holes were compared with 18 photoemission values from three groups, mostly of simple oxides on GaN. A change of insulator within one group's values was 0.63 eV off, against 1.03 eV for predicting no change, but among the metal oxides alone it was hardly better than predicting no change. Barriers for electrons failed the same check (1.6 eV off, no better than no change), and oxynitrides, the interface's own dipole and the other properties are unchecked.", "properties": {"barrier for holes": {"bar": "missed, with an error in a change of 0.63 eV, where 0.5 was allowed and predicting no change gives 1.03", "least_change_taken_as_resolved": "0.65 eV"}}, "failed": {"barrier for electrons": "an error in a change of 1.63 eV, against a bar of 0.50 and 1.60 for predicting no change"}}, "known_limit": "Against 12 measured cases on GaN and SiC, ten of this method's conduction edges were within about 0.8 eV, as often high as low. MgO's was about 3 eV too low, and that of an oxide of Al and Ti 1.5 eV too high. So a change in the barrier for electrons between insulators was no better than predicting none.", "caveats": ["By our own rule, a cell is partly crystallised if its cations' strongest Bragg peak is over half a perfect crystal's. Glassy ones have 0.15 to 0.4 of it, and some lie between.", "The hybrid's gaps of these glasses can miss those of real films by about 2 eV either way. Silica's is 9.9 eV against a measured 8.9 (Afanas'ev and Stesmans, 2000), and MgO's barriers on GaN are 2.3 eV for holes and 0.1 for electrons, against a measured 1.2 and 2.8 (Supardan and colleagues, 2019)."], "why_null": "On GaN, this method put the conduction edge about 3 eV too low for MgO, and 1.5 eV too high for an oxide of Al and Ti, so it gives no barrier for electrons for insulators like those.", "against_photoemission": "This very pair wasn't compared. In the check's TiO₂ on GaN, the insulator's conduction edge over the channel's valence edge is 0.53 eV above one group's measured value, and the barrier for holes is 0.34 eV above one group's measured value. Nitrogen moves the valence edge, and this design may miss by another amount.", "percent_of_stacks_with_a_gap": 100.0, "channel_gap_ev": 3.154, "values": {"electron_barrier_ev": null, "hole_barrier_ev": 0.02, "insulator_gap_ev": 3.684}, "standard_errors_of_sampling": {"electron_barrier_ev": null, "hole_barrier_ev": 0.097, "insulator_gap_ev": 0.079}, "partly_crystallised_but_counted_with_the_rest": {"stacks": "1 of 10", "cells_of_the_glass": "0 of 6"}, "definitions": "The barrier for holes is the channel's valence edge less the insulator's, and that for electrons is the insulator's conduction edge less the channel's. By our own rule, the glass's valence edge passes over one filled level for every 20 anions, which in oxides usually puts it 0.2 to 0.7 eV under the highest, and with nitrogen can put it further. Its conduction edge passes over up to as many empty levels that are spread over fewer than ten atoms.", "run_times": ["r²SCAN and HSE06 on the channel's crystal in our DFT code (4 atoms): 11 s on 16 vCPUs (Intel Xeon).", "melt, quench and vibrations of the glass with PET-MAD, 6 runs (109 atoms): 1,982 to 2,164 s each on 4 vCPUs (AMD EPYC).", "r²SCAN relaxation of the glass in our DFT code, 6 runs (109 atoms): 242 to 637 s each on 16 vCPUs (AMD EPYC).", "levels of the glass in our DFT code, once with HSE06 and twice with dielectric-dependent PBE0, 6 runs (109 atoms): 271 to 1,607 s each on 16 vCPUs (AMD EPYC, Intel Xeon).", "melt and quench of the insulator on the channel with PET-MAD, 10 runs (299 atoms): 1,176 to 2,366 s each on 16 vCPUs (AMD EPYC).", "r²SCAN relaxation of the stack in our DFT code, 10 runs (389 atoms): 447 to 1,039 s each on 16 vCPUs (AMD EPYC, Intel Xeon)."]}